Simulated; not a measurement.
{"formula": "GaSe", "space_group": "R-3m", "property": "effective masses", "method": {"name": "r²SCAN+rVV10 without spin–orbit coupling or phonons, as the bare bands' conductivity masses, averaged over each edge's carriers at 300 K", "program": "The DFT code and BoltzTraP2 26.3.1", "known_error": "In our tests against HSE06 with spin–orbit coupling, r²SCAN's mean masses were 8% off for the electrons of 12 semiconductors and 13% off for the holes of nine, which were mostly too light."}, "notes": ["A carrier's mass is the harmonic mean over directions.", "The distance to the next band is the least at one k-point, among the states within 0.1 eV of the edge.", "Coordinates of k are in the reciprocal axes of the conventional cell.", "The remaining notes are on the crystal's structure and ground state.", "The gap in r²SCAN+rVV10 is typically 20 to 30% too narrow, by our tests."], "values": {"electron_mass_mₑ": 0.16, "electron_masses_by_direction_mₑ": {"in the ab plane": 0.15, "along c": 0.17}, "electron_density_of_states_mass_mₑ": 0.15, "effective_density_of_conduction_states_at_300_K_per_cm3": 1.5e+18, "conduction_bottom_at": "zone-boundary point k = (0, 0, 1.5)", "distance_to_the_next_conduction_band_eV": 1.23, "hole_mass_mₑ": 0.36, "hole_masses_by_direction_mₑ": {"in the ab plane": 1.5, "along c": 0.14}, "hole_density_of_states_mass_mₑ": 0.68, "effective_density_of_valence_states_at_300_K_per_cm3": 1.4e+19, "valence_top_at": "zone-boundary point k = (0, 0, 1.5)", "distance_to_the_next_valence_band_eV": 1.3}, "measured": ["Measured on GaSe (hexagonal, P63/mmc): electron mass 0.5 m_e (in the basal plane).", "Measured on GaSe (phase not stated): electron mass 0.5 m_e (in the basal plane).", "Measured on GaSe (phase not stated): electron mass 1.6 m_e (along c, indirect-gap conduction band minimum).", "Measured on GaSe (phase not stated): electron mass 0.3 m_e (along c, direct-gap conduction band minimum).", "Measured on GaSe (phase not stated): electron mass 0.17 m_e (in the basal plane, direct-gap conduction band minimum).", "Measured on GaSe (phase not stated): hole mass 0.5 m_e (density-of-states, approximate value, p-type, Hall constant).", "Measured on GaSe (phase not stated): hole mass 0.8 m_e (in the basal plane).", "Measured on GaSe (hexagonal, P63/mmc): hole mass 0.2 m_e (along c).", "Measured on GaSe (phase not stated): hole mass 0.07 m_e (single crystal, along c, 77 K, near valence band edge, from WKB analysis of decay constant in the gap, tunnelling J-V analysis)."], "structure": {"cell": {"a": 3.765, "c": 24.049}, "sites": [["Ga", "6c", 0, 0, 0.0504], ["Se", "6c", 0, 0, 0.235]], "relaxed_in": "r²SCAN+rVV10", "starting_structure": "a calculated one from the Alexandria database"}, "ground_state": {"method": "r²SCAN+rVV10", "program": "dft", "energy_above_hull_meV_per_atom": 0, "magnetic_order": "none"}, "run_times": {"this_property": ["r²SCAN+rVV10 single point with band energies, 6 runs (4 atoms, 100 k-points): from 6 s (bands at 66 k-points) to 10 s (bands at 256 k-points) on 4 vCPUs (AMD EPYC), summing to 50 s.", "BoltzTraP2, band interpolation and Boltzmann transport (4 atoms, 2 bands, 658 irreducible k-points): 46 s on 4 vCPUs (AMD EPYC).", "Together these used 6.4 vCPU-minutes."]}}